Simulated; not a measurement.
{"formula": "HfTiNb", "space_group": "C2/m", "property": "relaxed structure and formation energy", "method": {"name": "r²SCAN", "program": "dft", "known_error": "On alloys and other crystals with few anions or none in our tests, it missed measured formation enthalpies by 0.05 eV per atom and volumes by 1.5% on average. Its competing phases and elements may have used any of our builds. Put on one zero, their energies agreed within 0.13 meV per atom in nine of ten, but about one magnetic run in fifty ended in another state."}, "notes": ["A learned potential took the relaxation's first steps, and DFT finished it. No distortion of lower symmetry was looked for, except any that an order of spins or orbitals brings, so the crystal may be unstable against one.", "The values with spin–orbit coupling rest on a further run, with no atom moved. All the others leave it out.", "The hull is built from a list of measured and predicted phases of these elements, in the same method. Most of those were relaxed by a learned potential and then loosely by DFT, which in a few left the potential's cell as it was.", "In our tests the cohesive energies of 22 transition metals missed by 0.4 eV per atom on average, and a compound carries its elements' errors in proportion.", "The states at the Fermi level are averaged over about 0.1 eV.", "The formation energy is relative to hcp Hf, ω-Ti (lower in r²SCAN than its usual form) and bcc Nb.", "Our list of phases has no other structure of this formula, so none was compared."], "structure": {"cell": {"a": 10.536, "b": 3.373, "c": 6.747, "beta": 106.04}, "sites": [["Hf", "4i", 0.0075, 0, 0.2644], ["Ti", "4i", 0.3083, 0, 0.3849], ["Nb", "4i", 0.3302, 0, 0.9364]], "relaxed_in": "r²SCAN", "before_relaxation": {"source": "a calculated one from the Alexandria database", "space_group": "C2/m", "cell": {"a": 10.571, "b": 3.377, "c": 6.751, "beta": 106.53}, "sites": [["Hf", "4i", 0.0065, 0, 0.2637], ["Ti", "4i", 0.3085, 0, 0.3861], ["Nb", "4i", 0.3308, 0, 0.9342]]}}, "values": {"formation_energy_eV_per_atom": 0.055, "energy_above_hull_meV_per_atom": 64, "cohesive_energy_eV_per_atom": 5.77, "band_gap_eV": 0.0, "states_at_fermi_level_per_eV_per_atom": 1.2, "unenhanced_sommerfeld_coefficient_mJ_per_K2_per_mol_of_atoms": 2.83, "density_g_per_cm3": 9.2, "volume_Å3_per_atom": 19.2, "magnetic_order": "none", "formation_energy_with_spin_orbit_eV_per_atom": 0.051, "band_gap_with_spin_orbit_eV": 0.0, "states_at_fermi_level_with_spin_orbit_per_eV_per_atom": 1.21, "dimensions_of_bonding": 3, "is_polar": false, "nearest_neighbours_Å": {"Nb–Nb": 2.69, "Ti–Ti": 2.8, "Hf–Ti": 2.98}, "neighbours": {"Hf": "5 Ti (2 at 2.98, 1 at 3.05 and 2 at 3.11 Å), 5 Nb (2 at 2.98, 2 at 2.99 and 1 at 3.44 Å) and 4 Hf (1 at 3.23, 2 at 3.37 and 1 at 3.53 Å)", "Ti": "4 Ti (2 at 2.80 and 2 at 3.37 Å), 3 Nb (2 at 2.82 and 1 at 3.10 Å) and 5 Hf (2 at 2.98, 1 at 3.05 and 2 at 3.11 Å)", "Nb": "5 Nb (2 at 2.69, 2 at 3.37 and 1 at 3.44 Å), 3 Ti (2 at 2.82 and 1 at 3.10 Å) and 5 Hf (2 at 2.98, 2 at 2.99 and 1 at 3.44 Å)"}, "lowest_mixture_of_other_formulas": [{"formula": "HfTi2", "space_group": "P6/mmm", "share_of_atoms": 0.5, "formation_energy_eV_per_atom": -0.017, "structure_is_from": "OQMD"}, {"formula": "Nb", "share_of_atoms": 0.333}, {"formula": "Hf", "share_of_atoms": 0.167}], "energy_above_that_mixture_meV_per_atom": 64}, "notes_on_the_results": {"notes": ["No lower state came from starting with parallel or opposed spins."]}, "run_times": {"relaxation_and_ground_state": ["The learned potential PET-MAD, first guess at the structure, which DFT may not use (6 atoms): 24 s on 4 vCPUs (AMD EPYC).", "r²SCAN single point, 15 runs (6 atoms): from 13 s (400 k-points, light settings) to 41 s (400 k-points, spin-polarised, light settings) on 4 vCPUs, summing to 6.7 min.", "r²SCAN single point, 4 runs (12 atoms, spin-polarised, light settings): from 17 s (225 k-points) to 22 s (200 k-points) on 16 vCPUs (AMD EPYC), summing to 77 s.", "r²SCAN relaxation (6 atoms, 400 k-points, 8 steps): 18 s on 16 vCPUs (AMD EPYC).", "r²SCAN single point with band energies (6 atoms, 400 k-points, bands at 514 k-points): 14 s on 16 vCPUs (AMD EPYC).", "r²SCAN single point with density of states (6 atoms, 225 k-points, 1,800-point k-mesh for the density of states): 9 s on 16 vCPUs (AMD EPYC).", "r²SCAN+SOC single point with density of states (6 atoms, 225 k-points, 1,800-point k-mesh for the density of states): 31 s on 16 vCPUs (AMD EPYC).", "Together these used 68 vCPU-minutes."]}}